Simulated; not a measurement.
{"formula": "Ta2Nb3B6", "space_group": "Cmmm", "property": "optical response and colour of a metal", "method": {"name": "r²SCAN", "program": "dft", "known_error": "In our tests on 21 metals, its reflectance near 633 nm missed the measured one by 4 percentage points in the median, but by 19 to 28 in copper, TiN and AuAl₂, and in an earlier test by 38 in VN."}, "notes": ["The spectrum is that of independent particles, without local fields or spin–orbit coupling. The free electrons' damping isn't calculated, but taken as 0.1 eV. The transitions between bands are smeared by 0.1 eV, and their lifetimes, which would smooth peaks and dips, are left out.", "A reflectance is a flat surface's at normal incidence, and the colour is that of its mirror reflection in daylight. They and ε are means over polarisations. The film is free-standing and has that mean ε, and the sunlight is AM1.5G. The sphere is far smaller than the wavelength, and a value for a range is a mean over photon energy.", "The lowest plasmon is taken as the first energy at which ε₁ rises through zero with an ε₂ under 2, or under 5 if that zero is sharp. The strongest peak of energy loss can lie far higher. Over 8 eV ε₁ often grazes zero, so the plasmon can be many eV wide, and another zero could have counted. Its energy hasn't been tested against measurement."], "values": {"unscreened_plasma_energy_of_free_electrons_eV": 5.11, "least_unscreened_plasma_energy_over_polarisations_eV": 4.84, "polarisation_of_plasmon_and_onset": "along a", "lowest_plasmon_eV": 22.91, "interband_onset_eV": null, "reflectance_percent": {"450 nm": 47, "550 nm": 52, "633 nm": 54, "650 nm": 55}, "permittivity_at_633_nm": {"ε1": -0.34, "ε2": 20}, "interband_ε2": {"0.5 eV": 78, "0.75 eV": 47, "1 eV": 33, "1.25 eV": 28, "1.5 eV": 24, "2 eV": 19, "3 eV": 15, "5 eV": 12}, "plasmonic_quality_−ε1/ε2_at_633_nm": 0.02, "colour_CIELAB": {"L*": 77, "a*": 0, "b*": 5, "C*": 5}, "sunlight_absorbed_by_an_opaque_piece_percent": 41, "daylight_through_a_10_nm_film_percent": 24, "width_of_hyperbolic_range_eV": 0.0, "absorption_of_a_small_sphere_in_water_um2_per_um3": {"400 to 700 nm": 14, "700 to 1350 nm": 5.2}, "mean_interband_ε2_from_800_to_2500_nm": 39}, "structure": {"cell": {"a": 3.148, "b": 22.737, "c": 3.301}, "sites": [["Ta", "4i", 0, 0.3857, 0], ["Nb", "2a", 0, 0, 0], ["Nb", "4j", 0, 0.1943, 0.5], ["B", "4i", 0, 0.2729, 0], ["B", "4j", 0, 0.0823, 0.5], ["B", "4j", 0, 0.4602, 0.5]], "relaxed_in": "r²SCAN", "starting_structure": "a calculated one from the Open Quantum Materials Database"}, "ground_state": {"method": "r²SCAN", "program": "dft", "energy_above_hull_meV_per_atom": 5, "magnetic_order": "none"}, "notes_on_the_results": {"notes": ["The free electrons' plasma energy is 5.11 eV (5.4 along a, 5.1 along b and 4.8 along c). The plasmon is given for light polarised along a, where the crystal conducts best. That polarisation's ε₁ first rises through zero at 2.25 eV, but with an ε₂ of 15 that is too damped to count as a plasmon. The lowest zero that is sharp, or has little loss, is the plasmon at 22.91 eV.", "For light polarised along a, the ε₂ of the transitions between bands is already over 1 at 0.3 eV, the lowest energy that is looked at, so no onset is given. A clear window, in which it stays under 1 just above the plasmon, is looked for only where the plasmon lies under 5 eV.", "At 633 nm, by axis, ε is −3.7 + 17i along a, −0.08 + 23i along b and 2.7 + 20i along c. Depending on the polarisation, it reflects 56% along a, 56% along b and 51% along c, a contrast of 5 points.", "The absorption of a small sphere of it in water has no strong, clear peak between 0.5 and 5 eV, but rises to 38 μm² per μm³ by 5 eV. The sphere's plasmon needs ε₁ near −3.5 and a small ε₂.", "From 1.58 eV to 2.56 eV, ε₁ is negative for one polarisation and positive for another, and that is the widest of several such stretches. But to count as hyperbolic it has to be larger in size than ε₂ in both, and no such range is 0.05 eV wide. Within that stretch it comes nearest at 2.01 eV, where ε is −2.7 + 16i along a, −0.25 + 23i along b and 3.4 + 19i along c."]}, "run_times": {"this_property": ["r²SCAN single point with independent-particle optics (11 atoms, 630 k-points, 315-point k-mesh for the optics, 108 bands, k·p interpolation between the k-points): 2.0 min on 4 vCPUs (AMD EPYC)."]}}